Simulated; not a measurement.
{"formula": "Ag2SnF6", "space_group": "P4_2/mnm", "property": "Seebeck coefficient against doping and temperature", "of": {"carriers": "holes"}, "method": {"name": "Boltzmann equation at a constant relaxation time, on HSE06's bands with spin–orbit coupling, as our own script fitted them to its levels and r²SCAN's", "program": "The DFT code and BoltzTraP2 26.3.1", "known_error": "In our only tests with gaps over 1 eV in r²SCAN, on three oxides and TiCoSb, whose gaps reach 2.2 eV, it fell short of all 14 measured coefficients, typically by a third. Our checks add no k-points between the lines that a note describes, so a value can occasionally be off by several times what they show, above all where many bands cross near an edge, as in a supercell."}, "notes": ["Each mass is that of one parabolic band with as many holes and the same conductivity or Seebeck coefficient.", "The values without an axis are for grains of all orientations side by side.", "While one sign of carrier conducts, the coefficient depends on how the relaxation time changes with energy, and not on its length. The second set of values has scattering in proportion to the density of states, which in doped crystals missed measurements by more, nearly always falling short, and sometimes had the wrong sign.", "Doping only moves the Fermi level in the static crystal's bands, which is crude at 10²¹ per cm³. Phonon drag and polarons are left out, and whether the crystal can be so doped or so heated isn't calculated.", "The remaining notes are on the crystal's structure and ground state.", "r²SCAN puts Cu's and Ag's filled d levels too high, so such a compound's gap is typically 1 to 2 eV too narrow, and can close."], "caution": "Some of these results are doubtful; see the notes after them.", "values": {"net_doping_per_cm3": [1e+18, 1e+19, 1e+20, 1e+21], "seebeck_coefficient_microvolt_per_K": {"300 K": [796, 598, 399, 200], "600 K": [839, 640, 442, 242], "900 K": [862, 664, 465, 266]}, "seebeck_coefficient_with_scattering_by_density_of_states_microvolt_per_K": {"300 K": [795, 597, 399, 202], "600 K": [838, 639, 441, 241], "900 K": [858, 660, 462, 261]}, "seebeck_coefficient_by_axis_microvolt_per_K": {"a": {"300 K": [801, 603, 404, 204], "600 K": [841, 643, 444, 244], "900 K": [863, 665, 466, 266]}, "c": {"300 K": [751, 553, 354, 154], "600 K": [810, 611, 413, 215], "900 K": [850, 652, 453, 256]}}, "conductivity_over_relaxation_time_1e18_per_ohm_m_s": {"300 K": [0.0042, 0.041, 0.41, 3.9], "600 K": [0.0029, 0.029, 0.29, 2.7], "900 K": [0.0021, 0.021, 0.21, 2.0]}, "conductivity_over_relaxation_time_by_axis_1e18_per_ohm_m_s": {"a": {"300 K": [0.0056, 0.056, 0.56, 5.3], "600 K": [0.004, 0.04, 0.4, 3.8], "900 K": [0.003, 0.03, 0.3, 2.9]}, "c": {"300 K": [0.0013, 0.013, 0.12, 1.0], "600 K": [0.00065, 0.0065, 0.065, 0.59], "900 K": [0.00044, 0.0044, 0.043, 0.41]}}, "fermi_level_below_the_valence_band_top_eV": {"300 K": [-0.19, -0.13, -0.07, -0.01], "600 K": [-0.43, -0.31, -0.19, -0.06], "900 K": [-0.68, -0.5, -0.32, -0.13]}, "conductivity_mass_in_electron_masses": {"300 K": [6.8, 6.8, 6.8, 7.3], "600 K": [9.7, 9.7, 9.8, 10], "900 K": [13, 13, 13, 14]}, "seebeck_mass_in_electron_masses": {"300 K": [10, 10, 10, 9.6], "600 K": [7.2, 7.2, 7.2, 6.8], "900 K": [5.8, 5.8, 5.8, 5.5]}, "highest_power_factor_over_relaxation_time_1e10_W_per_m_K2_s": {"300 K": 15, "600 K": 16, "900 K": 14}, "doping_at_that_power_factor_per_cm3": {"300 K": 1e+21, "600 K": 1e+21, "900 K": 1e+21}, "seebeck_coefficient_at_that_power_factor_microvolt_per_K": {"300 K": 200, "600 K": 242, "900 K": 266}, "gap_of_these_bands_eV": 3.17}, "structure": {"cell": {"a": 5.289, "c": 10.532}, "sites": [["Ag", "4e", 0, 0, 0.3382], ["Sn", "2a", 0, 0, 0], ["F", "4f", 0.2639, 0.2639, 0], ["F", "8j", 0.3186, 0.3186, 0.3628]], "relaxed_in": "r²SCAN", "starting_structure": "a calculated one from the Alexandria database"}, "ground_state": {"method": "r²SCAN", "program": "dft", "energy_above_hull_meV_per_atom": 9, "magnetic_order": "none"}, "notes_on_the_results": {"notes": ["The holes are so heavy that they may hop rather than move in bands, which the calculation assumes.", "The bands are r²SCAN's, corrected by a fit to HSE06's own levels at 36 k-points. Near the edges the fit misses a point that is left out of it by about 2 meV, on average.", "The bands have a gap of 3.17 eV, against a gap of 1.66 eV in r²SCAN with spin–orbit coupling.", "Within 0.3 eV of their top, the valence bands have maxima at a point near k = (0.4, 0.04, 0) (one valley), at X (2 valleys, 0.03 eV lower), at R (2 valleys, 0.14 eV lower), at X (2 valleys, 0.17 eV lower) and further off at other points. Here k is in the reciprocal axes of the conventional cell. Valleys with a barrier of under 15 meV between them count as one. Where two bands cross, the interpolation can make the crossing look like a valley.", "The sums count the calculated bands' states within 1.2 eV of the band edges, with BoltzTraP2's limit on the Fermi function's argument (fd._FD_XMAX) set to 60. For the second set, our script finds the mean squared velocity at each energy in bins of 0.005 meV, on up to eight randomly shifted k-meshes.", "BoltzTraP2 interpolated the bands from 423 k-points that symmetry leaves distinct, and misses further points near the edges by about 2 meV. The crystal's lattice planes lie up to 10.5 Å apart, so each k-point near a band edge was put on a line of 16 across the zone, at right angles to those planes. As a check, the sums were repeated with lines of half as many, and with a Fourier series that is smoother from one line to the next, each time with other random shifts. That changes the given tables of Seebeck coefficients and conductivities by 1% or less, with a coefficient's size taken as at least 86 μV/K and at most 500.", "The highest power factor is sought among the dopings of 10¹⁷ to 10²¹ per cm³ that give the coefficient the carriers' own sign, and leave the Fermi level within 0.5 eV of the gap. At 300, 600 and 900 K it is still rising at one of those limits.", "The remaining notes are on the crystal's structure and ground state.", "The crystal lies 9 meV per atom above another structure of this formula, one from our own calculations in space group C2/m."]}, "run_times": {"this_property": ["r²SCAN+SOC single point with band energies, 6 runs (18 atoms, 36 k-points): from 9 s (bands at 6 k-points) to 28 s (bands at 51 k-points) on 16 vCPUs (AMD EPYC), summing to 99 s.", "Gaussian-process model of a hybrid's correction to the bands, 3 runs: 1 to 2 s each on 4 vCPUs (Intel Xeon), summing to 4 s.", "HSE06+SOC single point with band energies, 4 runs (18 atoms, 18 k-points, light settings): from 50 s (bands at 6 k-points) to 68 s (bands at 9 k-points) on 32 vCPUs (AMD EPYC), summing to 4.0 min.", "r²SCAN+SOC single point with band energies, 4 runs (18 atoms, 36 k-points, bands at 79 k-points): 33 to 86 s each on 16 vCPUs (Intel Xeon), summing to 3.7 min.", "BoltzTraP2, band interpolation and Boltzmann transport, 3 runs (18 atoms, 20 bands): from 16 s to 19 s (both of those: 423 irreducible k-points) on 4 vCPUs (AMD EPYC), summing to 54 s.", "BoltzTraP2, band interpolation and search for valleys (18 atoms, 20 bands, 113 irreducible k-points): 3 s on 4 vCPUs (AMD EPYC).", "Together these used 3.6 vCPU-hours."]}}